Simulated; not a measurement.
{"formula": "Ru3Sn7", "space_group": "Im-3m", "property": "vacancy", "of": {"defect": "Ru vacancy", "charge": 0}, "method": {"name": "r²SCAN supercell, relaxed in a fixed cell", "program": "dft", "known_error": "In 25 pure metals the vacancy's energy was 0.3 eV from the measured one on average and up to 1.1 eV off; no alloy or metallic compound was checked, and of magnetic compounds only two oxides, whose O vacancies were 0.3 and 0.9 eV too high."}, "notes": ["It is in a supercell of 60 atoms that repeats every 9.4 Å.", "In the compound the chemical potential of Ru is at most its element's, and wherever it is lower, the vacancy costs less by as much.", "The values leave out spin–orbit coupling."], "structure": {"cell": {"a": 9.397}, "sites": [["Ru", "12e", 0.345, 0, 0], ["Sn", "12d", 0.25, 0, 0.5], ["Sn", "16f", 0.1606, 0.1606, 0.1606]], "relaxed_in": "r²SCAN", "starting_structure": "a measured one from the Crystallography Open Database"}, "values": {"formation_energy_with_its_atom_put_in_its_element_eV": 1.16, "the_same_with_no_atom_moved_eV": 1.41, "element_as": "hcp Ru (space group P6_3/mmc)", "change_of_net_moment_muB": 0.0}, "ground_state": {"method": "r²SCAN", "program": "dft", "energy_above_hull_meV_per_atom": 0, "magnetic_order": "none"}, "notes_on_the_results": {"notes": ["Relaxing moves the nearest atoms: 8 Sn by 0.09 Å outwards on average; 1 Ru by 0.18 Å inwards.", "A learned potential (PET-OMat) gave DFT its first guess, and found no other low minimum by pushing the atoms around this vacancy."]}, "run_times": {"this_property": ["The learned potential PET-OMat, relaxations of a supercell with a vacancy (59 atoms, 1 defect position): 31 s on 16 vCPUs (AMD EPYC).", "r²SCAN relaxation in a fixed cell, 2 runs (16 k-points): 4.6 min (59 atoms, 3 steps) and 8.6 min (60 atoms, 4 steps) on 16 vCPUs (Intel Xeon).", "r²SCAN single point, 5 runs: from 69 s (59 atoms, 16 k-points) to 7.0 min (59 atoms, 147 k-points) on 16 vCPUs, summing to 16 min.", "r²SCAN single point (20 atoms, 48 k-points): 38 s on 4 vCPUs (Intel Xeon).", "Together these used 8.0 vCPU-hours.", "Its runs, timed or not, include those on the perfect crystal, but not any shared ones behind its element's energy."]}}